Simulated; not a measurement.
{"formula": "Cs4KPu3O12", "space_group": "Immm", "property": "refractive index and optical absorption", "method": {"name": "r²SCAN by independent particles, moved to HSE06's gap, without excitons, local fields, phonons or spin–orbit coupling", "program": "dft", "known_error": "In our test on PbTe, whose gap spin–orbit coupling nearly closes, this method falsely made it a solar cell of 28% efficiency."}, "notes": ["Spin–orbit coupling, which is left out, splits a partly filled f shell, and may change the gap and this spectrum markedly.", "The onsets share the error of HSE06's gap. We have no test on such magnets, and in our tests on four magnetic dioxides of actinides HSE06 missed the measured gap by 0.3 eV on average.", "Coordinates of k are in the reciprocal axes of the conventional cell.", "The remaining notes are on the crystal's structure and ground state.", "A partly filled 5f shell has several states in r²SCAN, and a calculation can end in one that is up to 0.1 eV per atom above the lowest, with another gap and another ranking of the magnetic orders. An order of the 5f electrons can distort a crystal far more here than it really does: in our tests it strained a cubic one by 3.5%.", "r²SCAN puts the filled 5f levels of plutonium too high and the empty ones too low, so the real gap may be much wider than r²SCAN's, as it was by 1.5 to 2 eV in our tests of three dioxides.", "The ground state's two gaps alone don't show whether spin–orbit coupling has inverted the bands.", "With spin–orbit coupling a gap in r²SCAN is usually too narrow, unless the bands are inverted, so it needn't be nearer the real one than the gap without.", "r²SCAN can choose the wrong magnetic order, or give one to a crystal that really has none."], "caution": "Some of these results are doubtful; see the notes after them.", "values": {"refractive_index_at_long_wavelengths": 2.13, "electronic_permittivity": 4.53, "refractive_index_at_589_nm": 2.39, "refractive_index_at_589_nm_by_polarisation": {"along a": 2.31, "along b": 2.65, "along c": 2.18}, "birefringence_at_long_wavelengths": 0.137, "birefringence_at_589_nm": 0.464, "abbe_number": null, "onset_of_direct_absorption_at_1_per_μm_eV": 2.28, "onset_above_band_gap_eV": 0.14, "onset_of_direct_absorption_at_10_per_μm_eV": 2.4, "direct_absorption_at_589_nm_per_μm": 0, "efficiency_of_an_ideal_solar_cell_0.5_μm_thick_by_direct_absorption_percent": 14.9}, "structure": {"cell": {"a": 8.898, "b": 8.91, "c": 8.986}, "sites": [["Cs", "8k", 0.25, 0.25, 0.25], ["K", "2a", 0, 0, 0], ["Pu", "2b", 0, 0.5, 0.5], ["Pu", "2c", 0.5, 0.5, 0], ["Pu", "2d", 0.5, 0, 0.5], ["O", "4e", 0.295, 0, 0], ["O", "4f", 0.2533, 0.5, 0], ["O", "4g", 0, 0.2937, 0], ["O", "4h", 0, 0.2626, 0.5], ["O", "4i", 0, 0, 0.297], ["O", "4j", 0.5, 0, 0.2739]], "relaxed_in": "r²SCAN", "starting_structure": "a calculated one from the Alexandria database"}, "ground_state": {"method": "r²SCAN", "program": "dft", "energy_above_hull_meV_per_atom": 0, "magnetic_order": "ferrimagnetic"}, "notes_on_the_results": {"notes": ["Spin–orbit coupling takes much of r²SCAN's gap, so this spectrum, which lacks it, may be far from the real one.", "Every transition is moved up by 1.67 eV, which makes the least direct gap 2.21 eV, as in HSE06. The band gap in HSE06 is 2.15 eV, and without phonons nothing is absorbed between the two.", "The transition across r²SCAN's least direct gap, at a point near k = (0, 0.25, 0), is forbidden or nearly so: its Kane energy 2|p|²/m is under 0.01 eV. No transition at that point up to 3.0 eV higher has a mean Kane energy of 1 eV.", "Some polarisation reaches 1 per μm at 2.22 eV, and at 2.34 eV all of them do, a spread of 0.12 eV. By axis, it is first reached at 2.22 eV along a, 2.34 eV along b and 2.34 eV along c.", "Up to 9 eV, the mean ε₂, smoothed by 0.1 eV, has 5 peaks, of which the lowest in energy and the most prominent are 3.2 at 2.5 eV, 2.9 at 3.8 eV, 2.4 at 5.9 eV and 3.2 at 7.3 eV.", "The mean index doesn't rise from 656 nm to 486, where it is 2.29 and 2.20, so it has no Abbe number.", "Sunlight (AM1.5G) offers 11.6 mA/cm² above the band gap of 2.15 eV, of which a film 500 nm thick on a mirror, with no reflection at its front, absorbs 8.8 by direct transitions. With only the radiative loss of a perfect absorber with that gap, a film's efficiency would be 14.9%. That is as uncertain as the absorption near the edge.", "The shift exceeds the gap that it corrects, so the strength of the absorption near the edge is uncertain. Where that absorption is strong, the index is uncertain too, even at long wavelengths. In a magnet one shift for all transitions is crude, and those within an ion's own shell, which colour many such crystals, are missing. With Pu, spin–orbit coupling could lower the edge by anything from almost nothing to about 1.2 eV, and no value from this spectrum is corrected for that. If p, d or f levels of Pu form a band edge, spin–orbit coupling mixes them, which can brighten a weak or forbidden transition, though not one that parity forbids, and can shrink the spread between polarisations. r²SCAN misplaces the f levels of Pu, so the transitions from or to them are unreliable.", "The remaining notes are on the crystal's structure and ground state.", "The crystal's relaxation began in space group Im-3m with 20 atoms in the primitive cell, and didn't keep that symmetry.", "The ground state's moments on plutonium are the spins alone, without the orbital moments that spin–orbit coupling brings. The real moments on plutonium, and their order, may be quite different, or they may vanish."]}, "run_times": {"this_property": ["HSE06 single point with band energies, 2 runs (20 atoms, 3×3×3 k-mesh, bands at 6 k-points, spin-polarised): 5.2 to 6.5 min each on 16 vCPUs (Intel Xeon).", "PBEsol+U single point, 2 runs (20 atoms, 2×2×2 k-mesh, spin-polarised): 15 to 26 s each on 4 vCPUs (Intel Xeon).", "PBEsol+U search for the lowest filling of the orbitals (20 atoms, 2×2×2 k-mesh, spin-polarised, light settings): 1.7 min on 4 vCPUs (Intel Xeon).", "r²SCAN single point with independent-particle optics, 2 runs (20 atoms, 108 k-points, spin-polarised): 63 s (1 k-point for the optics, 64 empty bands) and 12 min (107 empty bands, k·p interpolation between the k-points) on 16 vCPUs (Intel Xeon).", "Together these used 6.8 vCPU-hours."]}}